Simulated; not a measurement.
{"material": "RhTe on Si(001)", "family": "metallic compounds on silicon and germanium", "design": {"semiconductor": "Si", "face": "(001)", "contact": "RhTe"}, "name": "RhTe on Si(001)", "semiconductor": "Si", "semiconductor_face": "(001)", "contact": "RhTe", "contact_structure": "relaxed from COD 4124647", "contact_space_group": "P6_3/mmc", "spin": "none, so any magnetic order is left out", "terminating_element": null, "segregated_element": null, "method": "Periodic cells of alternating semiconductor and contact, each with two interfaces and its own orientation of the contact, which takes the strain. The learned potential PET-MAD chose each cell's endings and arrangement. Our DFT code then relaxed all but the semiconductor's middle in r²SCAN (PAW, 480 eV). A barrier joins r²SCAN's Fermi level to the bulk's HSE06 band edges through the electrostatic potential in that middle, with spin–orbit coupling in the valence edge. It and the interface energy are means of the cell's two interfaces. The interface energy is against the bulk semiconductor and the strained contact, whose strain energy is the learned potential's, at the chemical potentials given, which are in the middle of any range that is left free, and against the pure element for any added atoms. That with no reservoir has each cell at the potentials that favour it least, of those that the two crystals allow. A relaxation has settled once its forces are under 0.12 eV/Å and the next step promises under 0.03 eV, or once they are under 0.35 eV/Å and two steps have gained under 0.03 eV.", "check_against_measurements": {"summary": "This method failed its comparison with measurements on such contacts. Against published barriers of 12 compound contacts on Si and Ge, half of them sputtered nitrides and most with one reading, it was 0.30 eV off (root mean square). The difference between two contacts was 0.36 eV off, which is worse than the 0.26 eV of predicting none, and had the right sign in only 7 of 18 pairs that differ by 0.2 eV or more. Three of the nitrides, including the worst miss, had an amorphous layer at the interface, which the calculation lacks, but it fails without them too. SiGe and interface energies are unchecked. So these values are this method's, and aren't known to be a real contact's.", "properties": {}}, "notes": ["every interface is clean and at 0 K; the search lets the outer 3 to 4 Å of each crystal mix, which for a reactive metal can take up most or all of the contact, as that may be only 11 Å thick", "the search is short and can miss the lowest arrangement, and the barriers have no image lowering or band bending", "the k-mesh is shifted to leave out the zone's centre, so states at a band's very edge aren't sampled; a negative barrier means that the Fermi level lies in the band, and its size is rough", "VASP supplied the band edges' small steps from the k-mesh to the true extrema, and the spin–orbit shift"], "caution": "Some of these results are doubtful; see the notes after them.", "electron_barrier_eV": 0.6, "hole_barrier_eV": 0.52, "hse06_band_gap_eV": 1.12, "interface_energy_J_per_m2": -0.25, "interface_energy_with_no_reservoir_J_per_m2": 0.1, "values_are": "means over the cells", "cells_without_a_result": 0, "barrier_standard_error_eV": 0.1, "barrier_standard_error_is": "from the 0.14 eV by which such a contact's cells usually scatter", "chemical_potentials_against_the_elements_eV": {"Si": 0.0, "Rh": -0.34, "Te": -0.34}, "cells": [{"contact_face": "(10-10)", "contact_strains_percent": [1.1, -4.4], "area_angstrom2": 88.8, "formula": "Rh44Si107Te32", "electron_barrier_eV": 0.66, "hole_barrier_eV": 0.46, "interface_energy_J_per_m2": -0.29, "depth_of_the_deepest_atom_whose_bonding_differs_from_the_bulks_angstrom": 4.1, "k_mesh": [4, 2, 1], "largest_force_eV_per_angstrom": 0.064, "relaxation_settled": true, "thickest_mixed_layer_angstrom": 2.7, "contact_atoms": 76, "contact_atoms_over_3.6_angstrom_from_the_semiconductors": 47, "structure_from_the_learned_potential": {"lattice_angstrom": [[7.693, 0.0, 0.0], [0.0, 11.539, 0.0], [-2.06, 5.139, 40.326]], "species": ["Te", "Te", "Te", "Te", "Te", "Te", "Te", "Te", "Rh", "Rh", "Rh", "Rh", "Rh", "Si", "Si", "Si", "Rh", "Si", "Si", "Si", "Rh", "Rh", "Rh", "Si", "Si", "Si", "Si", "Si", "Si", "Rh", "Si", "Si", "Si", "Si", "Si", "Si", "Si", "Si", "Si", "Si", "Si", "Si", "Si", "Si", "Si", "Si", "Si", "Si", "Si", "Si", "Si", "Si", "Si", "Si", "Si", "Si", "Si", "Si", "Si", "Si", "Si", "Si", "Si", "Si", "Si", "Si", "Si", "Si", "Si", "Si", "Si", "Si", "Si", "Si", "Si", "Si", "Si", "Si", "Si", "Si", "Si", "Si", "Si", "Si", "Si", "Si", "Si", "Si", "Si", "Si", "Si", "Si", "Si", "Si", "Si", "Si", "Si", "Si", "Si", "Si", "Si", "Si", "Si", "Si", "Si", "Si", "Si", "Si", "Si", "Si", "Si", "Si", "Si", "Si", "Si", "Si", "Si", "Si", "Si", "Si", "Rh", "Rh", "Rh", "Rh", "Si", "Si", "Si", "Si", "Si", "Rh", "Rh", "Rh", "Rh", "Rh", "Te", "Rh", "Te", "Te", "Te", "Te", "Te", "Te", "Te", "Rh", "Rh", "Rh", "Rh", "Rh", "Rh", "Rh", "Rh", "Te", "Te", "Te", "Te", "Te", "Te", "Te", "Te", "Rh", "Rh", "Rh", "Rh", "Rh", "Rh", "Rh", "Rh", "Te", "Te", "Te", "Te", "Te", "Te", "Te", "Te", "Rh", "Rh", "Rh", "Rh", "Rh", "Rh", "Rh", "Rh"], "cartesian_positions_angstrom": [[0.17, 6.54, -16.877], [3.924, 6.512, -16.859], [0.182, 0.518, -16.693], [3.955, 0.501, -16.652], [2.218, 3.577, -15.799], [6.129, 3.609, -15.741], [5.778, 9.033, -15.638], [1.904, 9.417, -14.798], [7.529, 7.466, -14.414], [4.089, 7.212, -14.21], [4.146, 4.297, -13.995], [3.639, 0.3, -13.945], [0.409, 3.162, -13.96], [1.369, 1.08, -13.765], [4.882, 2.158, -13.656], [5.952, 5.818, -13.696], [6.723, 0.797, -13.243], [5.449, 10.317, -13.26], [1.948, 7.086, -13.235], [2.129, 4.274, -12.914], [7.667, 9.748, -12.734], [3.373, 9.355, -12.532], [0.246, 5.538, -12.407], [6.892, 7.69, -12.004], [6.913, 3.386, -11.873], [4.534, 7.473, -11.824], [2.951, 0.13, -11.678], [4.452, 3.816, -11.608], [0.522, 0.175, -11.44], [1.344, 7.777, -10.972], [3.748, 1.915, -10.299], [7.643, 9.636, -10.306], [4.046, 5.753, -10.266], [3.701, 9.646, -10.269], [7.587, 1.975, -10.108], [0.129, 5.875, -10.124], [5.694, 9.617, -8.959], [2.09, 5.802, -8.884], [1.887, 2.038, -8.845], [1.856, 9.562, -8.868], [5.644, 1.843, -8.841], [5.871, 5.771, -8.813], [1.876, 0.034, -7.534], [5.786, 7.723, -7.508], [5.781, 3.812, -7.497], [5.709, 11.483, -7.488], [1.965, 7.685, -7.459], [1.969, 3.898, -7.453], [3.793, -0.012, -6.134], [3.879, 3.852, -6.106], [3.881, 7.7, -6.111], [-0.032, -0.004, -6.142], [0.016, 3.848, -6.129], [0.014, 7.696, -6.131], [3.846, 1.923, -4.76], [3.846, 5.77, -4.76], [3.846, 9.616, -4.76], [0.0, 1.923, -4.76], [0.0, 5.77, -4.76], [0.0, 9.616, -4.76], [5.77, 9.616, -3.4], [5.77, 1.923, -3.4], [5.77, 5.77, -3.4], [1.923, 9.616, -3.4], [1.923, 1.923, -3.4], [1.923, 5.77, -3.4], [5.77, 11.539, -2.04], [5.77, 3.846, -2.04], [5.77, 7.693, -2.04], [1.923, 11.539, -2.04], [1.923, 3.846, -2.04], [1.923, 7.693, -2.04], [0.0, 7.693, -0.68], [0.0, 0.0, -0.68], [0.0, 3.846, -0.68], [3.846, 7.693, -0.68], [3.846, 0.0, -0.68], [3.846, 3.846, -0.68], [0.0, 9.616, 0.68], [0.0, 1.923, 0.68], [0.0, 5.77, 0.68], [3.846, 9.616, 0.68], [3.846, 1.923, 0.68], [3.846, 5.77, 0.68], [1.923, 5.77, 2.04], [1.923, 9.616, 2.04], [1.923, 1.923, 2.04], [5.77, 5.77, 2.04], [5.77, 9.616, 2.04], [5.77, 1.923, 2.04], [1.923, 7.693, 3.4], [1.923, 11.539, 3.4], [1.923, 3.846, 3.4], [5.77, 7.693, 3.4], [5.77, 11.539, 3.4], [5.77, 3.846, 3.4], [3.846, 3.846, 4.76], [3.846, 7.693, 4.76], [3.846, 0.0, 4.76], [0.0, 3.846, 4.76], [0.0, 7.693, 4.76], [0.0, 0.0, 4.76], [3.794, 5.747, 6.162], [3.893, 9.65, 6.122], [3.844, 1.945, 6.122], [7.673, 5.801, 6.188], [7.715, 9.57, 6.099], [7.694, 1.91, 6.116], [1.908, 1.979, 7.456], [5.786, 2.032, 7.456], [1.95, 9.617, 7.438], [5.823, 9.517, 7.512], [5.712, 5.672, 7.547], [1.887, 5.817, 7.618], [1.289, 11.34, 8.893], [2.233, 7.807, 8.92], [6.565, 3.821, 8.945], [6.559, 11.223, 8.98], [1.312, 3.958, 8.964], [4.983, 7.846, 9.038], [7.494, 7.538, 9.333], [2.303, 1.822, 9.733], [5.646, 1.699, 9.752], [5.332, 5.652, 9.86], [3.904, 0.211, 10.176], [4.044, 3.549, 10.567], [7.639, 9.456, 10.674], [3.782, 9.256, 10.79], [0.175, 2.123, 10.886], [1.959, 10.903, 11.176], [1.843, 8.085, 11.291], [5.735, 10.825, 11.268], [1.744, 3.955, 11.34], [5.706, 8.079, 11.392], [7.602, 5.986, 11.505], [6.253, 3.684, 11.528], [3.561, 6.033, 11.886], [7.703, 0.05, 12.897], [3.836, -0.048, 13.054], [1.906, 3.183, 13.972], [1.865, 8.441, 13.997], [5.806, 3.119, 14.008], [5.762, 8.441, 14.019], [7.685, 4.362, 15.412], [7.688, 10.044, 15.095], [3.846, 4.366, 15.367], [3.824, 9.969, 15.134], [7.676, 7.188, 15.395], [7.706, 1.548, 15.07], [3.818, 7.146, 15.323], [3.838, 1.578, 15.068], [1.916, 5.776, 16.524], [1.919, -0.001, 16.32], [5.752, 5.788, 16.529], [5.757, 0.005, 16.314], [7.684, 8.715, 17.554], [7.687, 2.816, 17.555], [3.834, 8.672, 17.544], [3.838, 2.823, 17.54], [5.758, 4.309, 18.815], [5.75, 10.091, 18.735], [1.916, 4.312, 18.808], [1.922, 10.097, 18.744], [5.748, 7.227, 18.822], [5.767, 1.406, 18.735], [1.927, 7.23, 18.814], [1.91, 1.406, 18.738], [7.687, 5.796, 20.043], [7.679, -0.071, 19.941], [3.834, 5.773, 20.084], [3.842, -0.046, 19.956], [5.751, 8.588, 21.186], [5.767, 2.924, 21.089], [1.95, 8.647, 21.17], [1.912, 2.916, 21.072], [3.855, 4.243, 22.502], [3.872, 10.167, 22.38], [7.684, 4.285, 22.333], [7.662, 10.149, 22.361], [3.844, 7.128, 22.515], [3.822, 1.449, 22.163], [7.75, 7.125, 22.444], [7.69, 1.452, 22.108]]}, "structure_relaxed_in_r2scan": {"lattice_angstrom": [[7.693, 0.0, 0.0], [0.0, 11.539, 0.0], [-1.993, 5.18, 40.254]], "species": ["Te", "Te", "Te", "Te", "Te", "Te", "Te", "Te", "Rh", "Rh", "Rh", "Rh", "Rh", "Si", "Si", "Si", "Rh", "Si", "Si", "Si", "Rh", "Rh", "Rh", "Si", "Si", "Si", "Si", "Si", "Si", "Rh", "Si", "Si", "Si", "Si", "Si", "Si", "Si", "Si", "Si", "Si", "Si", "Si", "Si", "Si", "Si", "Si", "Si", "Si", "Si", "Si", "Si", "Si", "Si", "Si", "Si", "Si", "Si", "Si", "Si", "Si", "Si", "Si", "Si", "Si", "Si", "Si", "Si", "Si", "Si", "Si", "Si", "Si", "Si", "Si", "Si", "Si", "Si", "Si", "Si", "Si", "Si", "Si", "Si", "Si", "Si", "Si", "Si", "Si", "Si", "Si", "Si", "Si", "Si", "Si", "Si", "Si", "Si", "Si", "Si", "Si", "Si", "Si", "Si", "Si", "Si", "Si", "Si", "Si", "Si", "Si", "Si", "Si", "Si", "Si", "Si", "Si", "Si", "Si", "Si", "Si", "Rh", "Rh", "Rh", "Rh", "Si", "Si", "Si", "Si", "Si", "Rh", "Rh", "Rh", "Rh", "Rh", "Te", "Rh", "Te", "Te", "Te", "Te", "Te", "Te", "Te", "Rh", "Rh", "Rh", "Rh", "Rh", "Rh", "Rh", "Rh", "Te", "Te", "Te", "Te", "Te", "Te", "Te", "Te", "Rh", "Rh", "Rh", "Rh", "Rh", "Rh", "Rh", "Rh", "Te", "Te", "Te", "Te", "Te", "Te", "Te", "Te", "Rh", "Rh", "Rh", "Rh", "Rh", "Rh", "Rh", "Rh"], "cartesian_positions_angstrom": [[0.124, 6.529, -16.853], [3.865, 6.485, -16.827], [0.062, 0.532, -16.65], [3.907, 0.531, -16.639], [2.226, 3.553, -15.74], [6.162, 3.593, -15.701], [5.716, 9.008, -15.638], [1.752, 9.585, -14.698], [7.479, 7.48, -14.415], [4.093, 7.186, -14.231], [4.205, 4.279, -13.995], [3.725, 0.356, -13.922], [0.431, 3.225, -13.856], [1.534, 1.226, -13.616], [5.08, 2.146, -13.621], [5.934, 5.844, -13.617], [6.887, 0.704, -13.564], [5.45, 10.321, -13.311], [1.948, 7.156, -13.254], [2.191, 4.367, -12.865], [7.625, 9.72, -12.708], [3.362, 9.354, -12.57], [0.279, 5.605, -12.39], [6.824, 7.681, -11.944], [6.958, 3.515, -11.781], [4.491, 7.464, -11.805], [2.946, 0.14, -11.677], [4.463, 3.81, -11.622], [0.45, 0.207, -11.548], [1.323, 7.863, -10.959], [3.758, 1.917, -10.312], [7.586, 9.653, -10.318], [4.033, 5.743, -10.257], [3.674, 9.656, -10.298], [7.604, 1.967, -10.112], [0.145, 5.94, -10.105], [5.666, 9.613, -8.957], [2.09, 5.768, -8.852], [1.897, 2.02, -8.85], [1.827, 9.547, -8.891], [5.652, 1.84, -8.85], [5.873, 5.782, -8.815], [1.872, 0.017, -7.547], [5.775, 7.723, -7.503], [5.783, 3.813, -7.51], [5.705, 11.485, -7.49], [1.968, 7.681, -7.458], [1.97, 3.875, -7.438], [3.787, -0.014, -6.137], [3.887, 3.847, -6.106], [3.876, 7.701, -6.103], [-0.033, -0.006, -6.146], [0.008, 3.845, -6.128], [0.01, 7.695, -6.131], [3.846, 1.923, -4.76], [3.846, 5.77, -4.76], [3.846, 9.616, -4.76], [0.0, 1.923, -4.76], [0.0, 5.77, -4.76], [0.0, 9.616, -4.76], [5.77, 9.616, -3.4], [5.77, 1.923, -3.4], [5.77, 5.77, -3.4], [1.923, 9.616, -3.4], [1.923, 1.923, -3.4], [1.923, 5.77, -3.4], [5.77, 11.539, -2.04], [5.77, 3.846, -2.04], [5.77, 7.693, -2.04], [1.923, 11.539, -2.04], [1.923, 3.846, -2.04], [1.923, 7.693, -2.04], [0.0, 7.693, -0.68], [0.0, 0.0, -0.68], [0.0, 3.846, -0.68], [3.846, 7.693, -0.68], [3.846, 0.0, -0.68], [3.846, 3.846, -0.68], [0.0, 9.616, 0.68], [0.0, 1.923, 0.68], [0.0, 5.77, 0.68], [3.846, 9.616, 0.68], [3.846, 1.923, 0.68], [3.846, 5.77, 0.68], [1.923, 5.77, 2.04], [1.923, 9.616, 2.04], [1.923, 1.923, 2.04], [5.77, 5.77, 2.04], [5.77, 9.616, 2.04], [5.77, 1.923, 2.04], [1.923, 7.693, 3.4], [1.923, 11.539, 3.4], [1.923, 3.846, 3.4], [5.77, 7.693, 3.4], [5.77, 11.539, 3.4], [5.77, 3.846, 3.4], [3.846, 3.846, 4.76], [3.846, 7.693, 4.76], [3.846, 0.0, 4.76], [0.0, 3.846, 4.76], [0.0, 7.693, 4.76], [0.0, 0.0, 4.76], [3.786, 5.739, 6.146], [3.9, 9.652, 6.121], [3.826, 1.948, 6.131], [7.673, 5.799, 6.196], [7.721, 9.567, 6.108], [7.682, 1.913, 6.123], [1.892, 2.06, 7.465], [5.769, 2.13, 7.449], [1.965, 9.647, 7.442], [5.822, 9.529, 7.517], [5.691, 5.599, 7.527], [1.909, 5.827, 7.612], [1.291, 11.356, 8.91], [2.288, 7.83, 8.915], [6.584, 3.836, 8.983], [6.557, 11.222, 8.993], [1.309, 3.972, 8.942], [4.974, 7.831, 9.035], [7.507, 7.493, 9.356], [2.293, 1.829, 9.739], [5.68, 1.714, 9.738], [5.298, 5.635, 9.85], [3.906, 0.231, 10.124], [4.042, 3.543, 10.57], [7.611, 9.449, 10.632], [3.801, 9.265, 10.83], [0.164, 2.133, 10.88], [1.994, 10.865, 11.145], [1.818, 8.099, 11.287], [5.701, 10.827, 11.245], [1.721, 3.979, 11.335], [5.723, 8.069, 11.405], [7.609, 6.002, 11.521], [6.236, 3.717, 11.549], [3.515, 6.051, 11.844], [7.706, 0.014, 12.863], [3.833, -0.037, 13.042], [1.898, 3.158, 13.988], [1.881, 8.436, 13.987], [5.812, 3.084, 14.03], [5.774, 8.441, 14.013], [7.694, 4.307, 15.459], [7.707, 10.031, 15.095], [3.846, 4.318, 15.408], [3.844, 9.967, 15.126], [7.687, 7.176, 15.39], [7.697, 1.494, 15.099], [3.826, 7.144, 15.324], [3.855, 1.526, 15.151], [1.929, 5.769, 16.482], [1.929, -0.033, 16.31], [5.755, 5.774, 16.476], [5.771, -0.027, 16.31], [7.693, 8.689, 17.542], [7.693, 2.78, 17.572], [3.843, 8.665, 17.527], [3.842, 2.794, 17.569], [5.776, 4.291, 18.76], [5.755, 10.086, 18.719], [1.908, 4.307, 18.762], [1.935, 10.103, 18.698], [5.757, 7.2, 18.76], [5.791, 1.411, 18.814], [1.934, 7.201, 18.771], [1.897, 1.439, 18.85], [7.687, 5.808, 19.999], [7.691, -0.118, 19.912], [3.844, 5.78, 20.022], [3.844, -0.053, 19.928], [5.764, 8.621, 21.128], [5.778, 2.949, 21.086], [1.956, 8.644, 21.132], [1.903, 2.981, 21.09], [3.865, 4.288, 22.385], [3.894, 10.183, 22.304], [7.667, 4.345, 22.273], [7.671, 10.147, 22.328], [3.858, 7.191, 22.405], [3.818, 1.461, 22.115], [7.747, 7.192, 22.393], [7.698, 1.44, 22.016]]}}, {"contact_face": "(10-10)", "contact_strains_percent": [1.4, -4.7], "area_angstrom2": 88.8, "formula": "Rh43Si113Te32", "electron_barrier_eV": 0.54, "hole_barrier_eV": 0.58, "interface_energy_J_per_m2": -0.21, "rough_electron_barriers_at_the_semiconductors_upper_and_lower_faces_from_the_field_in_its_middle_eV": [0.47, 0.61], "depth_of_the_deepest_atom_whose_bonding_differs_from_the_bulks_angstrom": 4.0, "k_mesh": [6, 2, 1], "largest_force_eV_per_angstrom": 0.073, "relaxation_settled": true, "thickest_mixed_layer_angstrom": 2.3, "contact_atoms": 75, "contact_atoms_over_3.6_angstrom_from_the_semiconductors": 46, "structure_from_the_learned_potential": {"lattice_angstrom": [[3.846, 3.846, 0.0], [-11.539, 11.539, 0.0], [4.429, -3.901, 41.197]], "species": ["Te", "Te", "Te", "Te", "Te", "Te", "Te", "Te", "Rh", "Rh", "Rh", "Rh", "Rh", "Si", "Si", "Si", "Si", "Si", "Si", "Si", "Si", "Si", "Si", "Rh", "Rh", "Si", "Si", "Rh", "Rh", "Si", "Si", "Si", "Si", "Si", "Si", "Si", "Si", "Si", "Si", "Si", "Si", "Si", "Si", "Si", "Si", "Si", "Si", "Si", "Si", "Si", "Si", "Si", "Si", "Si", "Si", "Si", "Si", "Si", "Si", "Si", "Si", "Si", "Si", "Si", "Si", "Si", "Si", "Si", "Si", "Si", "Si", "Si", "Si", "Si", "Si", "Si", "Si", "Si", "Si", "Si", "Si", "Si", "Si", "Si", "Si", "Si", "Si", "Si", "Si", "Si", "Si", "Si", "Si", "Si", "Si", "Si", "Si", "Si", "Si", "Si", "Si", "Si", "Si", "Si", "Si", "Si", "Si", "Si", "Si", "Si", "Si", "Si", "Si", "Si", "Si", "Si", "Si", "Si", "Si", "Rh", "Si", "Si", "Si", "Rh", "Si", "Rh", "Si", "Rh", "Rh", "Si", "Si", "Si", "Rh", "Si", "Si", "Si", "Rh", "Rh", "Rh", "Rh", "Te", "Te", "Te", "Te", "Te", "Te", "Te", "Te", "Rh", "Rh", "Rh", "Rh", "Rh", "Rh", "Rh", "Rh", "Te", "Te", "Te", "Te", "Te", "Te", "Te", "Te", "Rh", "Rh", "Rh", "Rh", "Rh", "Rh", "Rh", "Rh", "Te", "Te", "Te", "Te", "Te", "Te", "Te", "Te", "Rh", "Rh", "Rh", "Rh", "Rh", "Rh", "Rh", "Rh"], "cartesian_positions_angstrom": [[-6.959, 13.117, -16.66], [-4.056, 10.327, -16.546], [-1.136, 7.465, -16.521], [1.79, 4.547, -16.555], [-1.708, 4.197, -15.559], [-4.422, 7.068, -15.302], [-10.354, 12.569, -15.183], [-7.478, 9.635, -15.186], [-6.252, 13.798, -14.207], [-4.984, 9.64, -14.152], [-2.044, 6.388, -14.053], [-1.446, 2.149, -13.969], [-6.586, 7.4, -13.7], [-8.48, 13.589, -13.632], [-2.634, 8.864, -13.18], [-5.796, 11.69, -13.143], [0.127, 5.802, -13.138], [1.919, 3.893, -12.885], [-2.303, 4.183, -12.697], [-4.95, 8.435, -12.142], [-10.034, 10.979, -12.11], [-0.183, 1.325, -12.113], [-3.098, 6.757, -11.953], [-0.132, 3.733, -11.868], [-0.685, 7.583, -11.84], [-7.707, 7.873, -11.612], [-7.627, 11.553, -11.526], [-9.484, 13.255, -11.394], [-5.578, 6.315, -11.348], [-0.097, 5.665, -10.409], [-7.316, 13.592, -10.373], [-4.05, 9.744, -10.36], [-3.791, 5.22, -10.196], [-7.634, 9.686, -10.128], [-0.04, 2.315, -9.975], [-2.004, 9.618, -8.96], [-9.489, 13.532, -8.898], [1.792, 5.762, -8.884], [-1.906, 5.651, -8.868], [-5.751, 9.664, -8.761], [-9.526, 9.629, -8.747], [-1.973, 7.662, -7.594], [-5.763, 7.667, -7.511], [1.942, 3.871, -7.502], [-9.577, 11.605, -7.496], [-1.951, 3.792, -7.451], [-5.751, 11.56, -7.403], [-7.657, 7.693, -6.102], [-7.692, 11.55, -6.097], [-3.902, 3.846, -6.147], [-3.846, 7.682, -6.144], [-11.52, 11.561, -6.137], [0.005, 3.828, -6.129], [-7.693, 9.616, -4.76], [-7.693, 13.462, -4.76], [-3.846, 5.77, -4.76], [-3.846, 9.616, -4.76], [0.0, 1.923, -4.76], [0.0, 5.77, -4.76], [-5.77, 5.77, -3.4], [-5.77, 9.616, -3.4], [-1.923, 1.923, -3.4], [-1.923, 5.77, -3.4], [-9.616, 9.616, -3.4], [-9.616, 13.462, -3.4], [-5.77, 7.693, -2.04], [-5.77, 11.539, -2.04], [-1.923, 3.846, -2.04], [-1.923, 7.693, -2.04], [-9.616, 11.539, -2.04], [1.923, 3.846, -2.04], [-3.846, 3.846, -0.68], [-3.846, 7.693, -0.68], [-11.539, 11.539, -0.68], [0.0, 3.846, -0.68], [-7.693, 7.693, -0.68], [-7.693, 11.539, -0.68], [-3.846, 5.77, 0.68], [-3.846, 9.616, 0.68], [0.0, 1.923, 0.68], [0.0, 5.77, 0.68], [-7.693, 9.616, 0.68], [-7.693, 13.462, 0.68], [-1.923, 1.923, 2.04], [-1.923, 5.77, 2.04], [-9.616, 9.616, 2.04], [-9.616, 13.462, 2.04], [-5.77, 5.77, 2.04], [-5.77, 9.616, 2.04], [-1.923, 3.846, 3.4], [-1.923, 7.693, 3.4], [-9.616, 11.539, 3.4], [1.923, 3.846, 3.4], [-5.77, 7.693, 3.4], [-5.77, 11.539, 3.4], [-11.539, 11.539, 4.76], [0.0, 3.846, 4.76], [-7.693, 7.693, 4.76], [-7.693, 11.539, 4.76], [-3.846, 3.846, 4.76], [-3.846, 7.693, 4.76], [0.041, 1.916, 6.14], [-0.036, 5.764, 6.147], [-7.754, 9.614, 6.14], [-7.698, 13.458, 6.19], [-3.847, 5.77, 6.097], [-3.787, 9.621, 6.049], [-5.725, 9.614, 7.288], [-1.905, 1.964, 7.432], [-1.908, 9.576, 7.45], [-1.994, 5.776, 7.522], [-5.798, 13.444, 7.592], [1.913, 1.922, 7.626], [-5.767, 7.734, 8.611], [-2.033, 7.724, 8.846], [-1.962, 3.827, 8.847], [2.037, 3.939, 8.858], [-9.24, 11.513, 9.062], [-5.731, 11.072, 9.091], [-6.1, 13.303, 10.033], [0.025, 4.2, 10.018], [-7.583, 8.334, 9.965], [-4.064, 8.228, 10.145], [1.243, 1.944, 10.292], [-7.718, 15.286, 10.402], [-7.448, 10.667, 10.596], [0.416, 7.288, 10.682], [-4.538, 10.306, 11.169], [-1.873, 7.683, 11.141], [-8.16, 12.931, 11.186], [-6.081, 6.098, 11.596], [-9.436, 10.942, 11.928], [-0.376, 5.451, 11.961], [-0.066, 2.977, 12.093], [-2.761, 5.696, 12.135], [-6.279, 9.016, 12.129], [-4.44, 7.479, 12.327], [0.32, 0.682, 12.666], [-8.413, 9.084, 12.878], [-2.303, 3.514, 12.834], [1.618, 4.64, 13.588], [-7.225, 13.426, 13.678], [-1.06, 7.531, 13.852], [-4.092, 10.512, 13.964], [-4.573, 7.132, 15.093], [-7.637, 10.024, 15.19], [1.054, 1.378, 15.192], [-1.644, 4.175, 15.299], [-5.191, 9.58, 16.164], [-8.007, 12.579, 16.017], [0.877, 3.911, 16.018], [-2.115, 6.642, 16.155], [-6.997, 7.567, 16.408], [-9.841, 10.566, 16.583], [-1.088, 1.996, 16.712], [-4.105, 4.796, 16.479], [-2.698, 9.032, 17.474], [-5.586, 11.967, 17.468], [3.119, 3.344, 17.484], [0.282, 6.238, 17.535], [-6.006, 8.628, 18.662], [-8.845, 11.608, 18.745], [-0.105, 2.991, 18.849], [-3.075, 5.784, 18.708], [-6.455, 11.08, 19.866], [2.324, 2.519, 19.855], [-0.613, 5.375, 19.903], [-3.601, 8.177, 19.893], [-8.355, 9.139, 19.859], [0.363, 0.626, 20.088], [-2.556, 3.472, 20.013], [-5.509, 6.234, 19.826], [-4.084, 10.572, 21.044], [-6.835, 13.544, 21.056], [1.843, 4.972, 21.16], [-1.162, 7.746, 21.109], [-7.332, 10.188, 22.27], [1.4, 1.664, 22.295], [-1.524, 4.469, 22.323], [-4.515, 7.271, 22.26], [-7.655, 12.604, 23.435], [0.904, 4.047, 23.483], [-2.112, 6.804, 23.602], [-5.004, 9.631, 23.72], [-9.765, 10.818, 23.361], [-1.006, 2.116, 23.62], [-3.977, 4.856, 23.389], [-6.942, 7.738, 23.231]]}, "structure_relaxed_in_r2scan": {"lattice_angstrom": [[3.846, 3.846, 0.0], [-11.539, 11.539, 0.0], [4.461, -3.894, 41.148]], "species": ["Te", "Te", "Te", "Te", "Te", "Te", "Te", "Te", "Rh", "Rh", "Rh", "Rh", "Rh", "Si", "Si", "Si", "Si", "Si", "Si", "Si", "Si", "Si", "Si", "Rh", "Rh", "Si", "Si", "Rh", "Rh", "Si", "Si", "Si", "Si", "Si", "Si", "Si", "Si", "Si", "Si", "Si", "Si", "Si", "Si", "Si", "Si", "Si", "Si", "Si", "Si", "Si", "Si", "Si", "Si", "Si", "Si", "Si", "Si", "Si", "Si", "Si", "Si", "Si", "Si", "Si", "Si", "Si", "Si", "Si", "Si", "Si", "Si", "Si", "Si", "Si", "Si", "Si", "Si", "Si", "Si", "Si", "Si", "Si", "Si", "Si", "Si", "Si", "Si", "Si", "Si", "Si", "Si", "Si", "Si", "Si", "Si", "Si", "Si", "Si", "Si", "Si", "Si", "Si", "Si", "Si", "Si", "Si", "Si", "Si", "Si", "Si", "Si", "Si", "Si", "Si", "Si", "Si", "Si", "Si", "Si", "Rh", "Si", "Si", "Si", "Rh", "Si", "Rh", "Si", "Rh", "Rh", "Si", "Si", "Si", "Rh", "Si", "Si", "Si", "Rh", "Rh", "Rh", "Rh", "Te", "Te", "Te", "Te", "Te", "Te", "Te", "Te", "Rh", "Rh", "Rh", "Rh", "Rh", "Rh", "Rh", "Rh", "Te", "Te", "Te", "Te", "Te", "Te", "Te", "Te", "Rh", "Rh", "Rh", "Rh", "Rh", "Rh", "Rh", "Rh", "Te", "Te", "Te", "Te", "Te", "Te", "Te", "Te", "Rh", "Rh", "Rh", "Rh", "Rh", "Rh", "Rh", "Rh"], "cartesian_positions_angstrom": [[-6.988, 13.08, -16.651], [-4.038, 10.347, -16.529], [-1.147, 7.443, -16.524], [1.74, 4.505, -16.572], [-1.667, 4.172, -15.577], [-4.378, 7.08, -15.289], [-10.348, 12.554, -15.196], [-7.469, 9.616, -15.158], [-6.26, 13.77, -14.184], [-4.994, 9.642, -14.159], [-2.01, 6.358, -14.054], [-1.462, 2.153, -13.956], [-6.563, 7.389, -13.679], [-8.489, 13.589, -13.638], [-2.64, 8.846, -13.123], [-5.838, 11.667, -13.113], [0.146, 5.82, -13.1], [1.914, 3.876, -12.893], [-2.286, 4.184, -12.669], [-4.925, 8.408, -12.132], [-10.079, 10.956, -12.079], [-0.192, 1.353, -12.131], [-3.111, 6.714, -11.983], [-0.127, 3.763, -11.846], [-0.653, 7.595, -11.809], [-7.734, 7.848, -11.604], [-7.652, 11.535, -11.52], [-9.519, 13.219, -11.407], [-5.598, 6.316, -11.309], [-0.098, 5.693, -10.386], [-7.347, 13.564, -10.359], [-4.065, 9.749, -10.336], [-3.782, 5.252, -10.175], [-7.667, 9.663, -10.135], [-0.061, 2.356, -9.955], [-2.019, 9.62, -8.942], [-9.51, 13.519, -8.917], [1.775, 5.75, -8.874], [-1.893, 5.678, -8.853], [-5.776, 9.657, -8.758], [-9.555, 9.616, -8.735], [-1.965, 7.674, -7.574], [-5.771, 7.666, -7.501], [1.951, 3.86, -7.504], [-9.578, 11.606, -7.5], [-1.939, 3.801, -7.451], [-5.759, 11.548, -7.396], [-7.665, 7.691, -6.099], [-7.698, 11.549, -6.094], [-3.894, 3.846, -6.141], [-3.847, 7.687, -6.14], [-11.515, 11.56, -6.134], [0.012, 3.824, -6.128], [-7.693, 9.616, -4.76], [-7.693, 13.462, -4.76], [-3.846, 5.77, -4.76], [-3.846, 9.616, -4.76], [0.0, 1.923, -4.76], [0.0, 5.77, -4.76], [-5.77, 5.77, -3.4], [-5.77, 9.616, -3.4], [-1.923, 1.923, -3.4], [-1.923, 5.77, -3.4], [-9.616, 9.616, -3.4], [-9.616, 13.462, -3.4], [-5.77, 7.693, -2.04], [-5.77, 11.539, -2.04], [-1.923, 3.846, -2.04], [-1.923, 7.693, -2.04], [-9.616, 11.539, -2.04], [1.923, 3.846, -2.04], [-3.846, 3.846, -0.68], [-3.846, 7.693, -0.68], [-11.539, 11.539, -0.68], [0.0, 3.846, -0.68], [-7.693, 7.693, -0.68], [-7.693, 11.539, -0.68], [-3.846, 5.77, 0.68], [-3.846, 9.616, 0.68], [0.0, 1.923, 0.68], [0.0, 5.77, 0.68], [-7.693, 9.616, 0.68], [-7.693, 13.462, 0.68], [-1.923, 1.923, 2.04], [-1.923, 5.77, 2.04], [-9.616, 9.616, 2.04], [-9.616, 13.462, 2.04], [-5.77, 5.77, 2.04], [-5.77, 9.616, 2.04], [-1.923, 3.846, 3.4], [-1.923, 7.693, 3.4], [-9.616, 11.539, 3.4], [1.923, 3.846, 3.4], [-5.77, 7.693, 3.4], [-5.77, 11.539, 3.4], [-11.539, 11.539, 4.76], [0.0, 3.846, 4.76], [-7.693, 7.693, 4.76], [-7.693, 11.539, 4.76], [-3.846, 3.846, 4.76], [-3.846, 7.693, 4.76], [0.044, 1.914, 6.136], [-0.031, 5.764, 6.139], [-7.755, 9.616, 6.134], [-7.697, 13.459, 6.201], [-3.842, 5.772, 6.098], [-3.776, 9.623, 6.052], [-5.723, 9.644, 7.276], [-1.904, 1.957, 7.426], [-1.9, 9.583, 7.464], [-1.981, 5.772, 7.516], [-5.785, 13.462, 7.593], [1.906, 1.92, 7.63], [-5.778, 7.762, 8.597], [-2.051, 7.71, 8.853], [-1.989, 3.824, 8.842], [2.009, 3.958, 8.877], [-9.24, 11.522, 9.084], [-5.738, 11.102, 9.075], [-6.03, 13.309, 10.04], [-0.014, 4.211, 10.043], [-7.574, 8.346, 10.0], [-4.102, 8.252, 10.182], [1.292, 1.936, 10.26], [-7.721, 15.287, 10.394], [-7.411, 10.673, 10.623], [0.333, 7.397, 10.635], [-4.579, 10.324, 11.164], [-1.963, 7.642, 11.147], [-8.116, 12.939, 11.125], [-6.148, 6.055, 11.712], [-9.409, 10.984, 11.943], [-0.396, 5.509, 11.975], [-0.062, 2.992, 12.097], [-2.856, 5.551, 11.869], [-6.292, 8.932, 12.122], [-4.473, 7.448, 12.353], [0.301, 0.685, 12.637], [-8.423, 9.12, 12.898], [-2.247, 3.49, 12.867], [1.577, 4.586, 13.564], [-7.19, 13.461, 13.757], [-1.033, 7.578, 13.795], [-4.069, 10.541, 13.978], [-4.5, 7.176, 15.11], [-7.594, 10.019, 15.198], [1.032, 1.363, 15.182], [-1.64, 4.221, 15.261], [-5.15, 9.6, 16.213], [-8.056, 12.548, 16.062], [0.859, 3.897, 16.012], [-2.05, 6.706, 16.087], [-6.959, 7.584, 16.407], [-9.874, 10.518, 16.487], [-1.134, 1.99, 16.654], [-4.037, 4.844, 16.52], [-2.644, 9.05, 17.489], [-5.55, 11.961, 17.457], [3.094, 3.334, 17.444], [0.252, 6.249, 17.484], [-5.977, 8.623, 18.655], [-8.855, 11.588, 18.674], [-0.145, 2.978, 18.796], [-3.084, 5.767, 18.759], [-6.466, 11.084, 19.828], [2.3, 2.502, 19.788], [-0.594, 5.379, 19.829], [-3.579, 8.162, 19.889], [-8.352, 9.132, 19.808], [0.334, 0.622, 20.05], [-2.56, 3.49, 20.112], [-5.503, 6.235, 19.892], [-4.085, 10.586, 20.998], [-6.846, 13.544, 20.985], [1.814, 4.927, 21.08], [-1.164, 7.73, 21.105], [-7.34, 10.176, 22.214], [1.356, 1.621, 22.258], [-1.484, 4.448, 22.314], [-4.497, 7.286, 22.249], [-7.648, 12.594, 23.319], [0.967, 4.079, 23.416], [-2.055, 6.743, 23.61], [-5.011, 9.614, 23.638], [-9.741, 10.796, 23.345], [-0.952, 2.156, 23.679], [-3.999, 4.887, 23.32], [-6.959, 7.731, 23.186]]}}], "notes_on_the_results": {"notes": ["in all of its cells the two crystals have mixed, so the interface isn't abrupt: the barrier there is that of the mixed layer found, and not of the contact's own crystal and face, and the interface energy includes the heat of that reaction, as far as this thin cell and short search let it go", "the search could add or remove atoms at the chemical potentials given, as if from a reservoir, and the interface energy includes what that gained; had the two crystals been their only source, with pure elements left over, the same cells would give 0.10 J/m², or less if those elements reacted in turn"]}, "run_times": ["structure search with the learned potential PET-MAD, 3 runs (183 to 204 atoms): 564 to 675 s each on 16 vCPUs (Intel Xeon).", "r²SCAN relaxation in our DFT code, 2 runs (183 to 188 atoms): 243 to 835 s each on 16 vCPUs (AMD EPYC).", "r²SCAN single point in our DFT code (183 atoms): 931 s on 16 vCPUs (AMD EPYC).", "r²SCAN single point in our DFT code (188 atoms): 527 s on 16 vCPUs (AMD EPYC)."]}